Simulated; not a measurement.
{"molecule": "PdMe", "what": "The cross section and rate for the ionisation of methylpalladium by electrons, with its polarisability, in the gas", "formula": "CH3Pd", "ligands": {"Me": "methyl"}, "about": "Each species is calculated as one molecule in vacuum, in its lowest form found. Molecules are chosen to fill series, and some have never been made.", "series": ["The ions of MMe, in the gas", "The ions of PdX, in the gas"], "method": {"structure": "The lowest form found of the neutral, a doublet, from starts that the learned potential OrbMol-v2 proposed. It was relaxed in ωB97X-D3(BJ), in PySCF.", "cross_section": "The binary-encounter-Bethe (BEB) model of Kim and Rudd (Phys. Rev. A 50, 3954), a formula with no fitted constant, on the binding and kinetic energies of Hartree–Fock orbitals from PySCF 2.15.1. Those are in def2-TZVP. The level with the largest share (89%) of the orbital that ωB97X-D3(BJ)'s ion lacks is moved to ωB97M-V's vertical ionisation energy, as is any that lies above that, and the others keep Hartree–Fock's energies, which are often too deep. The rates depend strongly on those levels, so they're rougher than the peak. It's the total over all the ions that a collision gives, but leaves out excitation followed by autoionisation. Orbitals of like energies are listed together. Atoms beyond Ne have that basis uncontracted, and SBKJC core potentials, after Huo and Kim (Chem. Phys. Lett. 319, 576). Ionisation from those cores is left out.", "on_G₀W₀'s_levels": "The same sum, on ωB97X-D3(BJ)'s orbitals in that basis, with their binding energies from PySCF's G₀W₀ (density-fitted, by analytic continuation), and with no level moved. Each estimates a band of the photoelectron spectrum, without spin–orbit coupling, though beyond about 20 eV a real band often breaks up into satellites. Levels that DFT puts deeper than 40 eV only keep DFT's energies, and are marked so. A level's make-up is Löwdin's, in the free atoms' orbitals. Each spin has levels of its own, which only roughly stand for the ion's multiplets.", "dipole_and_polarisability": "ωB97M-V without its VV10 term, in PySCF, with all electrons in x2c-TZVPPall and diffuse functions. The polarisability is the electronic part alone, from the dipole in small static fields."}, "checks_against_measurements": ["On 1 measured peak cross section of a transition metal's compound, BEB on Hartree–Fock's levels is off by 0.30 Å² (2.0%), but that is too few to judge. BEB on G₀W₀'s levels is off by 9.7%.", "The rates, and the cross sections away from the peak, aren't checked.", "On 23 measured first photoelectron bands of transition metals' compounds (mostly closed shells), G₀W₀ is off by a mean of 0.25 eV (2.6%) and at most 0.7 eV, which passes the limit of 5% that was set beforehand. Their deeper levels aren't checked.", "On 16 measured polarisabilities (of hydrides, halides, three metallocenes and OsO4), ωB97M-V is off by a mean of 0.31 Å³ (3.6%), which passes the limit of 6% that was set beforehand, as do its trends. It had no case like this one, so this counts as unchecked."], "vertical_ionisation_energy_eV": {"ωB97M-V": 7.93, "PBE0-D3(BJ)": 8.09, "r²SCAN-D4": 8.15, "B2GP-PLYP-D3(BJ)": 7.96, "CCSD(T)": 7.94}, "Hartree–Fock_orbitals_[binding_eV,kinetic_eV,electrons]": [[7.7, 28.6, 1, "moved to the ionisation energy"], [10.3, 38.6, 1], [10.9, 82.6, 2], [11.4, 75.8, 2], [11.7, 77.8, 4], [13.4, 72.6, 1], [14.3, 34.0, 4], [23.8, 33.6, 2], [67.3, 70.3, 3], [68.5, 70.0, 2], [69.9, 70.6, 1], [107.4, 44.6, 2], [304.0, 436.0, 2]], "BEB_cross_section_Å²": {"8 eV": 0.00849, "10 eV": 0.261, "12 eV": 0.712, "15 eV": 1.9, "20 eV": 3.98, "30 eV": 6.61, "50 eV": 8.68, "70 eV": 9.12, "100 eV": 8.95, "200 eV": 7.31, "500 eV": 4.44, "1000 eV": 2.73}, "its_peak": {"eV": 76, "Å²": 9.13}, "BEB_rate_coefficient_for_Maxwellian_electrons_m³_per_s": {"kT = 2 eV": {"value": 4.1e-16, "with_the_methods'_highest_and_lowest_ionisation_energies": [3.8e-16, 4.1e-16]}, "kT = 3 eV": {"value": 2.7e-15, "with_the_methods'_highest_and_lowest_ionisation_energies": [2.6e-15, 2.7e-15]}, "kT = 5 eV": {"value": 1.5e-14, "with_the_methods'_highest_and_lowest_ionisation_energies": [1.5e-14, 1.5e-14]}, "kT = 10 eV": {"value": 7e-14, "with_the_methods'_highest_and_lowest_ionisation_energies": [6.9e-14, 7e-14]}}, "on_G₀W₀'s_levels": {"G₀W₀_levels_[binding_eV,kinetic_eV,electrons,make-up]": [[7.8, 38.6, 1, "44% C 2p, 27% Pd 4d"], [8.8, 80.6, 2, "100% Pd 4d"], [9.3, 79.5, 4, "96% Pd 4d"], [9.4, 79.0, 2, "93% Pd 4d"], [10.3, 50.0, 1, "48% C 2p, 44% Pd 4d"], [11.3, 60.4, 1, "62% Pd 4d, 33% C 2p"], [13.7, 28.5, 4, "55% C 2p, 34% H 1s"], [21.4, 34.8, 2, "52% C 2s, 41% H 1s"], [58.9, 70.6, 5, "100% Pd 4p", "DFT's"], [59.9, 70.8, 1, "99% Pd 4p", "DFT's"], [94.3, 45.3, 2, "99% Pd 4s", "DFT's"], [278.8, 435.6, 2, "99% C 1s", "DFT's"]], "BEB_cross_section_Å²": {"8 eV": 0.0212, "10 eV": 0.505, "12 eV": 1.5, "15 eV": 3.11, "20 eV": 5.52, "30 eV": 8.52, "50 eV": 10.7, "70 eV": 11.1, "100 eV": 10.8, "200 eV": 8.76, "500 eV": 5.26, "1000 eV": 3.22}, "its_peak": {"eV": 72, "Å²": 11.1}, "BEB_rate_coefficient_for_Maxwellian_electrons_m³_per_s": {"kT = 2 eV": 7.2e-16, "kT = 3 eV": 4.4e-15, "kT = 5 eV": 2.2e-14, "kT = 10 eV": 9.3e-14}, "agreement": "Its first level, at 7.79 eV, is 2% below ωB97M-V's vertical ionisation energy. Its peak is 22% above that on Hartree–Fock's levels, and its rate at kT = 3 eV is 62% above theirs."}, "in_ωB97M-V": {"dipole_moment_D": 1.72, "mean_polarisability_Å³": 7.22}, "atoms_in_ωB97X-D3(BJ)_Å": "Pd 0.000 0.000 0.000; C 0.469 0.700 -1.819; H -0.397 1.223 -2.235; H 1.313 1.391 -1.730; H 0.743 -0.139 -2.466", "run_times": ["ωB97X-D3(BJ) relaxations of a neutral species, with its vibrations, and its single points in four functionals and with spin–orbit coupling, and its ions at that structure, its Hartree–Fock orbitals and its dipole in small fields, in PySCF (5 atoms): 220 s on 4 vCPUs (Intel Xeon).", "ωB97X-D3(BJ) single points of a neutral and its cation, with the neutral's Hartree–Fock orbitals and G0W0 levels, in PySCF (5 atoms): 16 s on 4 vCPUs (AMD EPYC)."]}